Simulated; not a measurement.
{"formula": "As2SeS2", "space_group": "P2_1/c", "property": "electric field gradients and quadrupole couplings", "method": {"name": "r²SCAN+rVV10", "program": "dft", "known_error": "In our tests on 74 crystals, 83 quadrupole couplings of various elements lay typically 10% from the measured ones, and within 25% four times in five, though small ones can be far off."}, "notes": ["The gradients are for atoms at rest. Vzz is the tensor's principal value of largest size. A coupling is the size of eQVzz/h, for the isotope's tabulated quadrupole moment Q (Stone, IAEA, INDC(NDS)-0833, 2021). A site's number counts its element's sites in the structure's order.", "The remaining notes are on the crystal's structure and ground state.", "The gap in r²SCAN+rVV10 is typically 20 to 30% too narrow, by our tests."], "caution": "The crystal's structure or ground state is in some doubt; see the notes after the results.", "values": {"sites": {"As1": {"Vzz_1e21_V_per_m2": -15.7, "asymmetry": 0.16, "Vzz_axis": "along a", "isotope": "75As", "quadrupole_coupling_size_MHz": 118, "highest_NQR_line_MHz": 59.3}, "As2": {"Vzz_1e21_V_per_m2": -16.4, "asymmetry": 0.15, "Vzz_axis": "at 55° to its shortest bond (to S)", "isotope": "75As", "quadrupole_coupling_size_MHz": 123, "highest_NQR_line_MHz": 61.8}, "Se": {"Vzz_1e21_V_per_m2": -37.2, "asymmetry": 0.42}, "S1": {"Vzz_1e21_V_per_m2": -17.5, "asymmetry": 0.62, "isotope": "33S", "quadrupole_coupling_size_MHz": 29.4, "highest_NQR_line_MHz": 15.6}, "S2": {"Vzz_1e21_V_per_m2": -19.3, "asymmetry": 0.57, "isotope": "33S", "quadrupole_coupling_size_MHz": 32.3, "highest_NQR_line_MHz": 17.0}}}, "structure": {"cell": {"a": 4.483, "b": 9.458, "c": 11.921, "beta": 107.48}, "sites": [["As", "4e", 0.053, 0.1288, 0.2785], ["As", "4e", 0.2881, 0.673, 0.9833], ["Se", "4e", 0.1802, 0.0825, 0.6633], ["S", "4e", 0.0602, 0.7044, 0.5987], ["S", "4e", 0.3688, 0.6313, 0.3831]], "relaxed_in": "r²SCAN+rVV10", "starting_structure": "a calculated one from the Alexandria database"}, "ground_state": {"method": "r²SCAN+rVV10", "program": "dft", "energy_above_hull_meV_per_atom": 20, "magnetic_order": "none"}, "notes_on_the_results": {"notes": ["By Löwdin's projections, As1's p orbital along the axis of Vzz holds 1.10 electrons, and the two across it 0.84 each on average; As2's p orbital along the axis of Vzz holds 1.11 electrons, and the two across it 0.84 each on average. These counts move charge from anions to cations, so they compare only between sites with like neighbours, and to about 0.03 electron. In our tests such counts followed large changes of a gradient, but not always those of about 10%.", "The remaining notes are on the crystal's structure and ground state.", "The crystal lies 20 meV per atom above another structure of this formula, one from our own calculations in space group P2_1/c too but with its atoms arranged differently."]}, "run_times": {"this_property": ["r²SCAN+rVV10 single point with electric field gradients (20 atoms, 84 k-points): 13 s on 16 vCPUs (AMD EPYC).", "r²SCAN+rVV10 single point (20 atoms, 84 k-points): 16 s on 16 vCPUs (AMD EPYC).", "Together these used 7.7 vCPU-minutes."]}}